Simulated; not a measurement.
{"material": "amorphous Ta₂O₅ on monolayer MoTe₂", "family": "amorphous insulators on monolayer channels", "design": {"channel": "MoTe2", "host": "Ta", "guest": null, "share": 0.1, "nitrogen": 0}, "what": "one periodic stack of amorphous Ta₂O₅ and monolayer MoTe₂, with two interfaces", "formula": "Mo12Ta38H8O99Te24", "method": "A stack is periodic, with one perfect trigonal prismatic sheet of 12 formula units between the two faces of a film of the insulator. The film was melted and quenched alone by the learned potential PET-MAD, with every mass set to 25 u, and four hydrogens on each face, which extra anions balance (two H₂O in an oxide). Restraints kept it within 21 Å, the anions apart, and each hydrogen on an anion near its face. That potential, with D3's dispersion, laid the sheet on the film and set the stack's height. Then r²SCAN+rVV10 relaxed its atoms for up to about eight steps at Γ, and r²SCAN at one other k-point lined up the sheet and the film's middle by the potentials at their atoms. The insulator's edges are medians over 6 cells of the glass alone, which PET-MAD quenched and r²SCAN relaxed. They are from PBE0 with 1/ε∞ of exact exchange, in one snapshot of PET-MAD's zero-point and 300 K vibrations. The sheet is cut from the 2H crystal, as r²SCAN+rVV10 relaxes that. Its edges are the free sheet's in HSE06, each moved as spin–orbit coupling moves r²SCAN's. The code is our DFT code, but for the crystal, the spin–orbit shifts and the glass's ε∞, which are VASP's.", "check_against_measurements": {"summary": "This method failed its check, against 20 barriers for holes by photoemission on MoS₂ and WS₂ of one or more layers. A change of insulator was 1.31 eV off (root mean square), where 0.5 was allowed and predicting no change gives 1.28. The values were 1.0 eV off, and the worst, one each of TiO₂ and ZnO, 2.5 eV. Three changes of channel on silica were 0.95 eV off, against 0.57. Six conduction edges by internal photoemission were from 0.4 eV too low to 1.4 eV too high. These figures are from before hydrogen was tethered to the anions in the melt. The channel's gap, which the barrier for electrons subtracts, is unchecked, as are the density, the permittivity and the bonds.", "properties": {}}, "caveats": ["The barriers rest on the dipoles of the film's faces, which the potential and the assumed amount of hydrogen set, and the standard errors leave that out. The potential feels no long-range field, and nothing keeps a film unpolarised. So a stack's barriers are for the film's middle, between faces whose own can differ by 2 eV. An insulator that is grown on a sheet may meet it quite differently, and its screening of the sheet's gap isn't included.", "A stack has a gap if r²SCAN gives it over 0.3 eV at its one k-point. The others are averaged in, and the mean is unsound if they are the majority.", "By our own rule, a cell is partly crystallised if its cations' strongest Bragg peak is over half a perfect crystal's. Glassy ones have 0.15 to 0.4 of it, and some lie between.", "The hybrid's gaps of these glasses can miss those of real films by about 2 eV either way. Silica's is 9.9 eV against a measured 8.9 (Afanas'ev and Stesmans, 2000).", "The quick quench leaves defects in some films, such as molecules of water, or silicon with under four anions."], "this_stack": {"electron_barrier_ev": 0.493, "hole_barrier_ev": 3.813, "r2scan_gap_at_one_k_point_ev": 1.256}, "mean_of_all_stacks": {"electron_barrier_ev": 0.472, "hole_barrier_ev": 3.834, "percent_with_a_gap": 100.0}, "partly_crystallised": false, "strongest_bragg_peak_of_the_cations": 0.202, "closest_pair_across_without_hydrogen": {"atoms": "Te–O", "angstrom": 3.04}, "hydrogens_on_no_anion": 0, "quench_ps": 14.4, "structure_from_learned_potential": {"lattice_angstrom": [[12.271, 0.0, 0.0], [-6.135, 10.627, 0.0], [0.0, 0.0, 27.579]], "sites_fractional": [["Mo", 0.1553, 0.6643, 0.0574], ["Te", 0.8187, 0.3281, 0.9934], ["Te", 0.8206, 0.3296, 0.1226], ["Mo", 0.3214, 0.9955, 0.057], ["Te", 0.9886, 0.6625, 0.9916], ["Te", 0.9878, 0.6638, 0.1222], ["Mo", 0.1554, 0.1632, 0.0569], ["Te", 0.8222, 0.8302, 0.9911], ["Te", 0.8221, 0.8299, 0.1212], ["Mo", 0.3231, 0.4969, 0.0567], ["Te", 0.9883, 0.1631, 0.9922], ["Te", 0.9882, 0.1623, 0.1222], ["Mo", 0.4878, 0.8293, 0.057], ["Te", 0.1556, 0.4977, 0.9925], ["Te", 0.1563, 0.4971, 0.1221], ["Mo", 0.4876, 0.3281, 0.0558], ["Te", 0.1556, 0.9966, 0.9916], ["Te", 0.1547, 0.9959, 0.122], ["Mo", 0.6551, 0.6633, 0.0563], ["Te", 0.3209, 0.3293, 0.9911], ["Te", 0.3231, 0.3299, 0.1216], ["Mo", 0.8217, 0.9965, 0.0568], ["Te", 0.4884, 0.6634, 0.9913], ["Te", 0.4894, 0.6632, 0.1219], ["Mo", 0.653, 0.1616, 0.0579], ["Te", 0.3212, 0.8288, 0.9918], ["Te", 0.3223, 0.8303, 0.1227], ["Mo", 0.8217, 0.4965, 0.0571], ["Te", 0.488, 0.1607, 0.9917], ["Te", 0.4864, 0.163, 0.1224], ["Mo", 0.9885, 0.83, 0.0564], ["Te", 0.6554, 0.496, 0.9913], ["Te", 0.6533, 0.4942, 0.1206], ["Mo", 0.988, 0.3296, 0.0577], ["Te", 0.6545, 0.9963, 0.9921], ["Te", 0.6546, 0.9954, 0.1225], ["O", 0.8275, 0.1271, 0.6926], ["Ta", 0.134, 0.5051, 0.4927], ["O", 0.2935, 0.844, 0.4287], ["O", 0.3448, 0.6752, 0.8543], ["Ta", 0.6402, 0.1127, 0.461], ["O", 0.5898, 0.9233, 0.6883], ["Ta", 0.0081, 0.6336, 0.7813], ["O", 0.9252, 0.0101, 0.7366], ["O", 0.3693, 0.5012, 0.7812], ["Ta", 0.552, 0.3045, 0.6319], ["O", 0.2826, 0.9978, 0.2379], ["O", 0.5261, 0.726, 0.4627], ["Ta", 0.4834, 0.8222, 0.3135], ["O", 0.457, 0.9041, 0.6187], ["Ta", 0.3967, 0.8184, 0.6917], ["Ta", 0.1474, 0.5425, 0.6245], ["O", 0.955, 0.18, 0.8227], ["O", 0.7527, 0.0765, 0.5026], ["O", 0.9007, 0.5443, 0.7295], ["Ta", 0.3166, 0.3459, 0.7527], ["O", 0.8135, 0.3178, 0.6819], ["Ta", 0.7644, 0.5928, 0.4774], ["O", 0.6703, 0.649, 0.2044], ["O", 0.6849, 0.61, 0.4192], ["O", 0.3534, 0.3928, 0.6891], ["O", 0.9901, 0.1766, 0.451], ["O", 0.4821, 0.4136, 0.6066], ["O", 0.9263, 0.9658, 0.5156], ["Ta", 0.4098, 0.0125, 0.2826], ["O", 0.3899, 0.7277, 0.3689], ["O", 0.6871, 0.7905, 0.7497], ["Ta", 0.8936, 0.2177, 0.6322], ["Ta", 0.7358, 0.7107, 0.6928], ["O", 0.1267, 0.2803, 0.3817], ["Ta", 0.7371, 0.9468, 0.7254], ["Ta", 0.9775, 0.3559, 0.8324], ["Ta", 0.4445, 0.5368, 0.6439], ["Ta", 0.8245, 0.0223, 0.5473], ["Ta", 0.9433, 0.2068, 0.3906], ["O", 0.9203, 0.752, 0.4732], ["O", 0.8743, 0.76, 0.7368], ["O", 0.7273, 0.4086, 0.6], ["O", 0.8088, 0.8614, 0.2756], ["O", 0.5289, 0.1651, 0.4257], ["O", 0.9814, 0.5371, 0.6298], ["O", 0.267, 0.9326, 0.3324], ["Ta", 0.2194, 0.0538, 0.6457], ["O", 0.9586, 0.4998, 0.8304], ["O", 0.9564, 0.3245, 0.8997], ["O", 0.1438, 0.4362, 0.8181], ["O", 0.4628, 0.7092, 0.6607], ["Ta", 0.2953, 0.6082, 0.7977], ["O", 0.4817, 0.772, 0.559], ["O", 0.3706, 0.9544, 0.7082], ["O", 0.5951, 0.4263, 0.4932], ["O", 0.5784, 0.1744, 0.7406], ["O", 0.4019, 0.1812, 0.6685], ["O", 0.2898, 0.9929, 0.5962], ["O", 0.3271, 0.2515, 0.4015], ["O", 0.9684, 0.3949, 0.5201], ["O", 0.6464, 0.3955, 0.6849], ["O", 0.8083, 0.6328, 0.655], ["Ta", 0.5542, 0.6851, 0.5266], ["O", 0.129, 0.0772, 0.4563], ["Ta", 0.7376, 0.5718, 0.3599], ["Ta", 0.455, 0.3623, 0.532], ["O", 0.2851, 0.507, 0.6238], ["O", 0.3442, 0.0372, 0.8015], ["O", 0.0518, 0.5312, 0.4401], ["O", 0.7452, 0.8515, 0.6601], ["O", 0.773, 0.1645, 0.4152], ["O", 0.5782, 0.6609, 0.6026], ["O", 0.1081, 0.8046, 0.7535], ["O", 0.6988, 0.6674, 0.5169], ["O", 0.7055, 0.8508, 0.5577], ["Ta", 0.4127, 0.7756, 0.4356], ["O", 0.9504, 0.3605, 0.3659], ["Ta", 0.8111, 0.8905, 0.3469], ["Ta", 0.1792, 0.8324, 0.3828], ["Ta", 0.467, 0.2392, 0.3828], ["Ta", 0.9736, 0.9198, 0.4572], ["O", 0.4211, 0.2745, 0.7619], ["O", 0.0755, 0.8873, 0.4055], ["O", 0.8439, 0.7525, 0.351], ["Ta", 0.3982, 0.1132, 0.7401], ["Ta", 0.8151, 0.3791, 0.5412], ["Ta", 0.4607, 0.041, 0.5836], ["O", 0.8496, 0.5227, 0.3307], ["O", 0.2873, 0.658, 0.4767], ["O", 0.2202, 0.2281, 0.8157], ["O", 0.0549, 0.9156, 0.6657], ["O", 0.0631, 0.9891, 0.798], ["O", 0.8525, 0.5398, 0.5204], ["Ta", 0.7405, 0.1988, 0.7346], ["O", 0.237, 0.6893, 0.6641], ["O", 0.3686, 0.8341, 0.2719], ["O", 0.5866, 0.3582, 0.238], ["O", 0.6422, 0.8306, 0.3464], ["O", 0.8424, 0.2967, 0.7833], ["O", 0.536, 0.115, 0.2382], ["O", 0.527, 0.7425, 0.2615], ["O", 0.1662, 0.5762, 0.5592], ["O", 0.0447, 0.3665, 0.6441], ["O", 0.4708, 0.2277, 0.5644], ["Ta", 0.8295, 0.4895, 0.664], ["O", 0.4374, 0.5133, 0.5304], ["O", 0.7055, 0.0437, 0.7697], ["O", 0.4433, 0.1594, 0.3234], ["O", 0.1886, 0.1606, 0.6175], ["O", 0.1853, 0.3928, 0.475], ["O", 0.5177, 0.041, 0.5221], ["O", 0.5801, 0.1621, 0.626], ["Ta", 0.6608, 0.7071, 0.2615], ["O", 0.8259, 0.5189, 0.4194], ["O", 0.9573, 0.1458, 0.5883], ["Ta", 0.0436, 0.1297, 0.7838], ["O", 0.3926, 0.7476, 0.7518], ["O", 0.9632, 0.7138, 0.8313], ["Ta", 0.0389, 0.9021, 0.7353], ["O", 0.1367, 0.2612, 0.7392], ["O", 0.8519, 0.9134, 0.4163], ["O", 0.812, 0.2599, 0.5879], ["Ta", 0.1847, 0.2465, 0.4422], ["O", 0.5938, 0.3957, 0.3662], ["O", 0.7226, 0.0224, 0.6056], ["O", 0.7044, 0.2745, 0.496], ["O", 0.3146, 0.2795, 0.4945], ["O", 0.6381, 0.58, 0.3056], ["O", 0.5416, 0.9895, 0.3244], ["O", 0.2181, 0.064, 0.7214], ["O", 0.5719, 0.5796, 0.6957], ["O", 0.541, 0.9439, 0.438], ["Ta", 0.5917, 0.8428, 0.6152], ["O", 0.155, 0.6269, 0.7757], ["Ta", 0.9524, 0.5099, 0.3819], ["O", 0.0892, 0.6657, 0.3594], ["O", 0.8958, 0.0727, 0.3457], ["H", 0.5709, 0.2052, 0.2327], ["H", 0.196, 0.9477, 0.2474], ["H", 0.5732, 0.3683, 0.2717], ["H", 0.6302, 0.4428, 0.2253], ["H", 0.9227, 0.6661, 0.8599], ["H", 0.2533, 0.1775, 0.8287], ["H", 0.2816, 0.9508, 0.8074], ["H", 0.0133, 0.3866, 0.9227]]}, "structure_after_r2scan": {"lattice_angstrom": [[12.271, 0.0, 0.0], [-6.135, 10.627, 0.0], [0.0, 0.0, 27.579]], "sites_fractional": [["Mo", 0.1052, 0.6613, 0.0579], ["Te", 0.7705, 0.323, 0.9929], ["Te", 0.7721, 0.3234, 0.1233], ["Mo", 0.2753, 0.9909, 0.0578], ["Te", 0.9388, 0.6576, 0.9919], ["Te", 0.9384, 0.6581, 0.1238], ["Mo", 0.1055, 0.1597, 0.0575], ["Te", 0.7725, 0.8248, 0.9918], ["Te", 0.7724, 0.8273, 0.1224], ["Mo", 0.2771, 0.4912, 0.0576], ["Te", 0.9394, 0.157, 0.9917], ["Te", 0.9389, 0.157, 0.1232], ["Mo", 0.4362, 0.8202, 0.0577], ["Te", 0.1072, 0.4927, 0.9948], ["Te", 0.1066, 0.4911, 0.1216], ["Mo", 0.4348, 0.3191, 0.0566], ["Te", 0.1062, 0.9907, 0.9934], ["Te", 0.106, 0.9908, 0.122], ["Mo", 0.6056, 0.6604, 0.0576], ["Te", 0.2715, 0.3235, 0.9914], ["Te", 0.2726, 0.3232, 0.123], ["Mo", 0.7744, 0.9924, 0.057], ["Te", 0.4401, 0.6577, 0.9916], ["Te", 0.4401, 0.6572, 0.1239], ["Mo", 0.6038, 0.1586, 0.0579], ["Te", 0.2727, 0.8242, 0.9921], ["Te", 0.2729, 0.8244, 0.1236], ["Mo", 0.7753, 0.4913, 0.0578], ["Te", 0.4383, 0.1555, 0.9914], ["Te", 0.4385, 0.1576, 0.1236], ["Mo", 0.9365, 0.8219, 0.0577], ["Te", 0.6056, 0.4906, 0.9933], ["Te", 0.6027, 0.4878, 0.1205], ["Mo", 0.9365, 0.3208, 0.0577], ["Te", 0.6041, 0.9902, 0.993], ["Te", 0.6048, 0.9901, 0.122], ["O", 0.8062, 0.1106, 0.6886], ["Ta", 0.1649, 0.5177, 0.4954], ["O", 0.3285, 0.8619, 0.4329], ["O", 0.3687, 0.6655, 0.854], ["Ta", 0.6714, 0.1295, 0.4626], ["O", 0.5738, 0.9051, 0.687], ["Ta", 0.0096, 0.6368, 0.7822], ["O", 0.9165, 0.0058, 0.7323], ["O", 0.3534, 0.4904, 0.7763], ["Ta", 0.5634, 0.296, 0.6311], ["O", 0.2979, 0.0077, 0.2427], ["O", 0.5549, 0.7348, 0.4611], ["Ta", 0.5159, 0.8379, 0.3097], ["O", 0.4359, 0.8674, 0.6172], ["Ta", 0.3859, 0.8073, 0.6898], ["Ta", 0.1557, 0.5428, 0.6147], ["O", 0.9536, 0.1755, 0.8209], ["O", 0.7763, 0.0822, 0.5036], ["O", 0.9268, 0.5529, 0.7232], ["Ta", 0.3057, 0.3386, 0.7476], ["O", 0.8319, 0.3169, 0.6836], ["Ta", 0.7932, 0.5998, 0.4816], ["O", 0.7161, 0.6526, 0.2094], ["O", 0.7123, 0.6227, 0.4248], ["O", 0.3364, 0.3872, 0.6827], ["O", 0.0155, 0.1899, 0.4525], ["O", 0.4926, 0.4053, 0.6069], ["O", 0.9342, 0.9763, 0.5194], ["Ta", 0.4303, 0.0233, 0.2833], ["O", 0.4231, 0.7474, 0.367], ["O", 0.6763, 0.7702, 0.7397], ["Ta", 0.9121, 0.2335, 0.6402], ["Ta", 0.7151, 0.6946, 0.6783], ["O", 0.156, 0.2933, 0.3843], ["Ta", 0.7302, 0.9327, 0.722], ["Ta", 0.9652, 0.3464, 0.8309], ["Ta", 0.4384, 0.522, 0.6389], ["Ta", 0.8244, 0.0187, 0.5533], ["Ta", 0.9724, 0.2202, 0.3914], ["O", 0.9437, 0.764, 0.4801], ["O", 0.8705, 0.7661, 0.7184], ["O", 0.7395, 0.3963, 0.5994], ["O", 0.8469, 0.87, 0.2797], ["O", 0.5618, 0.1841, 0.4299], ["O", 0.9769, 0.5168, 0.6187], ["O", 0.2908, 0.9356, 0.336], ["Ta", 0.2381, 0.0494, 0.6373], ["O", 0.9429, 0.4883, 0.822], ["O", 0.9388, 0.3278, 0.8971], ["O", 0.1331, 0.438, 0.8165], ["O", 0.4521, 0.6858, 0.6607], ["Ta", 0.2913, 0.6045, 0.8003], ["O", 0.4808, 0.7375, 0.5595], ["O", 0.361, 0.9441, 0.705], ["O", 0.625, 0.4319, 0.4932], ["O", 0.5678, 0.1636, 0.7399], ["O", 0.4098, 0.1811, 0.6665], ["O", 0.3285, 0.9978, 0.5945], ["O", 0.3487, 0.2554, 0.4044], ["O", 0.0221, 0.4099, 0.5401], ["O", 0.6641, 0.3879, 0.6845], ["O", 0.8043, 0.6182, 0.6485], ["Ta", 0.5797, 0.6882, 0.5228], ["O", 0.1494, 0.0872, 0.4627], ["Ta", 0.7631, 0.5839, 0.3646], ["Ta", 0.4838, 0.3641, 0.532], ["O", 0.2904, 0.5017, 0.6086], ["O", 0.3279, 0.0333, 0.7982], ["O", 0.0546, 0.5118, 0.4484], ["O", 0.7434, 0.863, 0.6555], ["O", 0.8033, 0.1811, 0.4163], ["O", 0.6066, 0.6608, 0.6138], ["O", 0.0986, 0.8004, 0.7465], ["O", 0.7229, 0.6656, 0.5242], ["O", 0.7111, 0.8448, 0.5598], ["Ta", 0.4444, 0.792, 0.4329], ["O", 0.9815, 0.3737, 0.3651], ["Ta", 0.8413, 0.9019, 0.349], ["Ta", 0.2072, 0.8449, 0.3888], ["Ta", 0.4922, 0.2502, 0.3861], ["Ta", 0.9941, 0.9314, 0.4634], ["O", 0.4151, 0.2727, 0.7564], ["O", 0.1034, 0.8974, 0.4132], ["O", 0.874, 0.7624, 0.3567], ["Ta", 0.3893, 0.1081, 0.7376], ["Ta", 0.8578, 0.3937, 0.5488], ["Ta", 0.498, 0.0299, 0.5846], ["O", 0.8761, 0.5339, 0.3351], ["O", 0.3118, 0.6579, 0.4684], ["O", 0.2145, 0.2234, 0.8104], ["O", 0.0722, 0.9113, 0.6553], ["O", 0.0612, 0.9823, 0.7892], ["O", 0.8847, 0.546, 0.5231], ["Ta", 0.7286, 0.1842, 0.7331], ["O", 0.2268, 0.6696, 0.6616], ["O", 0.3947, 0.847, 0.2713], ["O", 0.6116, 0.3663, 0.2423], ["O", 0.6737, 0.8446, 0.3473], ["O", 0.8238, 0.2758, 0.7839], ["O", 0.5501, 0.1377, 0.2409], ["O", 0.5683, 0.763, 0.2597], ["O", 0.2014, 0.6234, 0.5547], ["O", 0.0705, 0.3741, 0.6464], ["O", 0.5062, 0.2342, 0.5636], ["Ta", 0.8401, 0.489, 0.6629], ["O", 0.4683, 0.5171, 0.5326], ["O", 0.6939, 0.0287, 0.7661], ["O", 0.4647, 0.1631, 0.329], ["O", 0.2092, 0.1514, 0.6041], ["O", 0.2149, 0.4005, 0.4806], ["O", 0.5453, 0.0528, 0.5203], ["O", 0.5884, 0.151, 0.6329], ["Ta", 0.6974, 0.7185, 0.2625], ["O", 0.8517, 0.5305, 0.4235], ["O", 0.9328, 0.1086, 0.6067], ["Ta", 0.0369, 0.1213, 0.7804], ["O", 0.3778, 0.7322, 0.7492], ["O", 0.9412, 0.7093, 0.8242], ["Ta", 0.0347, 0.8977, 0.724], ["O", 0.1249, 0.2507, 0.7346], ["O", 0.8786, 0.9241, 0.4196], ["O", 0.826, 0.2445, 0.5889], ["Ta", 0.208, 0.2563, 0.4456], ["O", 0.6173, 0.4082, 0.3692], ["O", 0.6619, 0.9987, 0.5934], ["O", 0.7602, 0.2916, 0.4993], ["O", 0.3434, 0.2844, 0.4953], ["O", 0.6675, 0.5959, 0.3103], ["O", 0.5745, 0.0044, 0.3207], ["O", 0.2181, 0.0647, 0.7132], ["O", 0.5653, 0.5526, 0.6936], ["O", 0.5762, 0.9583, 0.4377], ["Ta", 0.5807, 0.8239, 0.6159], ["O", 0.1674, 0.661, 0.7961], ["Ta", 0.9752, 0.5164, 0.3852], ["O", 0.1188, 0.6723, 0.3705], ["O", 0.9263, 0.0841, 0.3479], ["H", 0.5824, 0.23, 0.2381], ["H", 0.2096, 0.9516, 0.248], ["H", 0.6179, 0.3976, 0.2748], ["H", 0.6526, 0.4411, 0.2225], ["H", 0.9011, 0.6741, 0.8547], ["H", 0.2518, 0.1776, 0.8246], ["H", 0.2531, 0.9578, 0.8083], ["H", 0.991, 0.3849, 0.9228]]}, "definitions": "The barrier for holes is the channel's valence edge less the insulator's, and that for electrons is the insulator's conduction edge less the channel's. By our own rule, the glass's valence edge passes over one filled level for every 20 anions, which in oxides usually puts it 0.2 to 0.7 eV under the highest, and with nitrogen can put it further. Its conduction edge passes over up to as many empty levels that are spread over fewer than ten atoms.", "run_times": ["r²SCAN and HSE06 on the channel in our DFT code, 2 runs (3 to 12 atoms): 17 to 235 s each on 16 vCPUs (AMD EPYC, Intel Xeon).", "melt, quench and vibrations of the glass with PET-MAD, 6 runs (98 atoms): 900 to 1,981 s each on 4 vCPUs (AMD EPYC, Intel Xeon).", "r²SCAN relaxation of the glass in our DFT code, 6 runs (98 atoms): 135 to 507 s each on 16 vCPUs (AMD EPYC, Intel Xeon).", "levels of the glass in our DFT code, once with HSE06 and twice with dielectric-dependent PBE0, 6 runs (98 atoms): 205 to 414 s each on 16 vCPUs (AMD EPYC).", "melt and quench of the film with PET-MAD, 16 runs (145 atoms): 1,955 to 2,826 s each on 4 vCPUs (AMD EPYC).", "relaxation of the sheet on the film with PET-MAD and D3, 16 runs (181 atoms): 426 to 715 s each on 4 vCPUs (AMD EPYC).", "r²SCAN+rVV10 relaxation of the stack in our DFT code, 16 runs (181 atoms): 100 to 354 s each on 16 vCPUs (AMD EPYC, Intel Xeon)."]}